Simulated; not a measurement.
{"title": "HF replacing CH₃ on (*O)₂Si(CH₃)₂, with a second HF as the proton's relay, on amorphous SiO₂ with 4.1 Si–CH₃ per nm², at site 2", "sort": "exchange of an end group", "process": "chemical etching, by neutral molecules or atoms in a vacuum, with no ions, light or solvent", "equation": "(*O)₂Si(CH₃)₂ + HF(g) + HF(g) → (*O)₂SiF(CH₃) + CH₄(g) + HF(g)", "notation": "A star marks an atom that is bound to the rest of the solid, a dot a dangling bond, and (g) one molecule or atom in the gas.", "surface": "amorphous SiO₂ with 4.1 Si–CH₃ per nm². The values are those of this slab's site 2 alone, and a glass's other sites can differ widely, even with the same formula.", "molecules": ["HF, hydrogen fluoride"], "series": [{"series": "A molecule breaks one of a surface atom's bonds (the etchant: HF; the surface: amorphous SiO₂ with 4.1 Si–CH₃ per nm²; the site: 2; the bond: to CH₃; the atom's end groups: (CH₃)₂; the atom's bonds to the solid: 2)", "what_changes": "the proton's relay", "here": "HF"}], "method": {"slab": "The slab was cut from a glass that the learned potential PET-MAD-S 1.6 quenched from the melt, and that r²SCAN+rVV10 relaxed to zero stress. Its lower part is held, and the cut bonds there are capped with H or OH. That potential chose which silanols to condense, and annealed the top, and r²SCAN+rVV10 then chose among several forms. CH₃ took the place of every silanol's OH, and one Si bears two. For this record DFT relaxed all but the 34 held atoms of the slab's 113 (Si₂₉C₆H₂₄O₅₄), in a periodic cell of 12.05 by 12.04 Å at 91° (1.45 nm²) that is 27.5 Å high. The cell's sides and the held atoms' places were set beforehand, with our DFT code, another plane-wave PAW code.", "dft": "Plane-wave PAW DFT in VASP 6.6.1, with a cutoff of 500 eV, the Γ point alone, Gaussian smearing of 0.01 eV and a dipole correction. Each gas is one molecule in a box, at the same cutoff. The PAW datasets are VASP's C_GW_new, F_GW_new, H_GW, O_GW_new and Si, whose projectors are applied in real space on slabs. Structures were converged on r²SCAN+rVV10's own forces, to 0.03 eV/Å unless a doubt says otherwise, by our optimiser, in which a learned potential only chooses the next point. Each energy is then a single point from a fresh start, with its total moment held at a whole number. Where a closed shell on a slab had orbitals that polarise easily, or a narrow gap, a start with opposed moments was tried too, and a triplet if that won, if the gap was narrow or, in r²SCAN+rVV10, if one atom had filled and empty levels close together. A molecule with a small gap was tried at other total moments. Other methods began from r²SCAN+rVV10's moments, and on a slab kept an open shell's total. The lowest state is given, and that search can miss a lower one. The values in HSE06-D3(BJ), rev-vdW-DF2 and RPBE are such single points on r²SCAN+rVV10's structures, and not those methods' own minima or saddles. RPBE has no dispersion term, so can put a state that dispersion binds, as it does a large adsorbed molecule, far too high. Short launches in RPBE start each run, seed its spins, and print the charges of r²SCAN+rVV10's orbitals, which they then hold still. Their energies and forces, of which VASP can warn, aren't used. HSE06's exact exchange is on VASP's coarser grid (PRECFOCK = Fast), which by an estimate puts about 1% of such cases off by 0.02 to 0.05 eV, or over 10% of a small value.", "search": "Paths were searched with the potential PET-MAD (PET-MAD-S 1.6, learned from r²SCAN without spin), with D3(BJ) added. From 2 choices of reacting atoms it relaxed 167 poses with the bonds half made, tried to climb from 17 of them to saddles, and drove the bonds from 16 other starts, and found 15 paths, repeats included. 2 of the lowest paths were then tried in DFT. The record gives one that runs downhill from the gas if there is one, and otherwise the lowest, preferring those without side reactions. Each saddle has a negative curvature in DFT, and was followed down on both sides. A lower path, or another reaction altogether, may exist. Any barrier between the gas and the path's start wasn't searched for in DFT. Beside those counts, a second search from 31 new starts, with another learned potential, offered DFT one further path. The lowest product was also sought by a second search, from new starts. Adsorbed forms were then sought again, by 234 relaxations on PET-MAD, this time also keeping those in which a proton passes to a base. DFT relaxed none of the new forms.", "clusters": "A value “on a cluster” is the slab's in HSE06-D3(BJ), plus the named method's less HSE06-D3(BJ)'s on C2H10F2O2Si, which is cut from each structure around the reacting atoms, with H on its 2 cut bonds. A gas is its own cluster. Those runs are PySCF's, all-electron and scalar-relativistic (X2C), with density fitting and no counterpoise correction. The functionals are in x2c-TZVPPall with added diffuse functions, and the VV10 and rVV10 terms are evaluated on densities that were converged without them. CCSD(T) is on restricted Hartree–Fock orbitals in x2c-TZVPPall, with a frozen core, and without the empty natural orbitals that MP2 and HSE06 hardly fill. MP2 adds those orbitals and the step to x2c-QZVPPall with diffuse functions, without extrapolating. Whatever the cluster leaves out, such as most of a molecule's binding by dispersion, stays the hybrid's. As a test of the cut, the change from r²SCAN+rVV10 to HSE06-D3(BJ) in the barrier differs by 0.00 eV between cluster and slab, or 0% of that value. In six steps of deposition, ωB97M-V's values on a cluster lay a mean 0.07 eV (6%) from its values on the whole slab in our DFT code, mostly binding more, and 0.19 eV (25%) for one adsorption.", "zero_point_terms": "They are harmonic, from the vibrations of 15 atoms at and around the reacting bonds, with all the others held. DFT's are from central differences of 0.03 Å, which soften the turning of an X–H, so that a free H₂'s or HF's reads up to about 200i cm⁻¹. "}, "known_errors": ["Where 17 saddles from the same search were set against experiments, mostly for small molecules on silicon and metals, r²SCAN+rVV10's energy from the gas was off by 0.38 eV on average (70% of their mean size), and too low in 16. Against seven measured activation energies of eliminations from silanes, halodisilanes and germanes in the gas, r²SCAN+rVV10 with zero-point terms was off by 0.18 eV on average (8%), and missed our mark on the changes between like reactions (0.28 eV off, or about 100% of their mean size). On those molecules ωB97M-V (7%) and CCSD(T) (5%) met our marks. The highest step of one atom's removal didn't predict the measured activation energies of eight whole etches of Si and SiO₂, and missed our mark. Three of those, all by halogens or their atoms, had a stage for which no path to a stable product was found, and the other five were off by 0.8 eV on average (about 80%). These checks, and any counts of repeated searches, are from calculations in our DFT code, another code. The quickest 26 of 28 steps that were searched afresh in both codes had the same sort of outcome, though in one a search found only a part of the path. Their r²SCAN+rVV10 barriers and other energies differed by a mean 0.018 eV (under 2%), and by at most 0.05 eV but for two reaction energies (0.13 and 0.28 eV), whose searches probably found different products. The other 2 weren't compared.", "In a random 44 steps with a whole barrier, a harder search from another seed moved that by a mean 0.04 eV (3%), and lowered no highest saddle by over 0.05 eV, but in two it found only a barrier 0.3 or 0.5 eV (5 or 48%) higher. Of eight with a partial or stray path, it lowered one by 1.05 eV (75% of those barriers' mean). Of 11 with no barrier, it gave a saddle in one. ", "Energies are electronic ones, extrapolated to no smearing, with no zero-point, thermal or entropy terms and no spin–orbit coupling. They hold for this slab and coverage, and the slab's size wasn't varied for this case.", "A lower adsorbed form may still lie nearby. "], "doubts": ["This is one patch of 1.5 nm² of one glass, whose sites differ from each other and from other patches'. It has strained small rings, and hollows about 5 Å deep. Its CH₃ are crowded, so taking one off can also release strain."], "reacting_bonds": {"mechanism_searched": "The reacting Si atom gains F, and the C atom from which it parts gains H. The proton goes by way of a second HF, which takes it and gives up one of its own.", "site_and_mechanism": "by a relay", "bonds_to_form": ["Si72–F114", "F116–H115", "C110–H117"], "bonds_to_break": ["F114–H115", "F116–H117", "Si72–C110"]}, "outcome": "One saddle was found on the path.", "values": [{"quantity": "barrier", "definition": "The energy of the saddle less that of the path's start.", "eV": {"r²SCAN+rVV10": 1.97, "CCSD(T) on a cluster": 2.38, "HSE06-D3(BJ)": 2.18, "rev-vdW-DF2": 1.93, "RPBE": 2.24, "ωB97M-V on a cluster": 2.2}, "agreement": "The slab's 3 methods with dispersion span 0.25 eV, or 13% of r²SCAN+rVV10's value.", "zero_point_term_to_add_eV": {"r²SCAN+rVV10": -0.1}}, {"quantity": "saddle's energy from the gas", "definition": "The energy of the saddle less that of the reactants apart. It's negative where the saddle lies below the gas's level.", "eV": {"r²SCAN+rVV10": 1.02, "CCSD(T) on a cluster": 1.63, "HSE06-D3(BJ)": 1.34, "rev-vdW-DF2": 1.06, "RPBE": 1.83, "ωB97M-V on a cluster": 1.38}, "agreement": "The slab's 3 methods with dispersion agree on the sign, and span 0.32 eV, or 31% of r²SCAN+rVV10's value. RPBE, without dispersion, has the same sign as r²SCAN+rVV10.", "zero_point_term_to_add_eV": {"r²SCAN+rVV10": 0.06}}, {"quantity": "reverse barrier", "definition": "The energy of the saddle less that of the path's end.", "eV": {"r²SCAN+rVV10": 3.25, "CCSD(T) on a cluster": 3.74, "HSE06-D3(BJ)": 3.36, "rev-vdW-DF2": 3.08, "RPBE": 3.32, "ωB97M-V on a cluster": 3.47}, "agreement": "The slab's 3 methods with dispersion span 0.28 eV, or 9% of r²SCAN+rVV10's value.", "zero_point_term_to_add_eV": {"r²SCAN+rVV10": -0.07}}, {"quantity": "adsorption energy", "definition": "The energy of the path's start less that of the reactants apart. It's negative where the gas binds, before it reacts. Only places near the reacting sites were searched.", "eV": {"r²SCAN+rVV10": -0.95, "CCSD(T) on a cluster": -0.75, "HSE06-D3(BJ)": -0.84, "rev-vdW-DF2": -0.88, "RPBE": -0.42, "ωB97M-V on a cluster": -0.82}, "agreement": "The slab's 3 methods with dispersion agree on the sign, and span 0.11 eV, or 12% of r²SCAN+rVV10's value. RPBE, without dispersion, has the same sign as r²SCAN+rVV10.", "zero_point_term_to_add_eV": {"r²SCAN+rVV10": 0.16}}, {"quantity": "reaction energy", "definition": "The energy of the products apart less that of the reactants apart. It's negative where the step releases energy. The surface after was relaxed from this path's end, and may not be in its lowest form.", "eV": {"r²SCAN+rVV10": -1.66, "CCSD(T) on a cluster": -1.62, "HSE06-D3(BJ)": -1.51, "rev-vdW-DF2": -1.52, "RPBE": -1.68, "ωB97M-V on a cluster": -1.59}, "agreement": "The slab's 3 methods with dispersion agree on the sign, and span 0.15 eV, or 9% of r²SCAN+rVV10's value. RPBE, without dispersion, has the same sign as r²SCAN+rVV10.", "zero_point_term_to_add_eV": {"r²SCAN+rVV10": 0.04}}, {"quantity": "reaction energy to the lowest product found", "definition": "The same equation's energy, to the lowest product of a separate search over sites and conformers, which a learned potential proposed and DFT relaxed. No path to that product was calculated. This case's series take this value. Its route or site: by a relay. In it Si72 is bonded to F114, O60, O70 and C110; F114 is bonded to Si72.", "eV": {"r²SCAN+rVV10": -2.34, "HSE06-D3(BJ)": -2.18, "rev-vdW-DF2": -2.22, "RPBE": -2.57}, "agreement": "The slab's 3 methods with dispersion agree on the sign, and span 0.16 eV, or 7% of r²SCAN+rVV10's value. RPBE, without dispersion, has the same sign as r²SCAN+rVV10."}, {"quantity": "reaction energy before anything leaves", "definition": "The energy of the path's end less that of the reactants apart.", "eV": {"r²SCAN+rVV10": -2.24, "CCSD(T) on a cluster": -2.11, "HSE06-D3(BJ)": -2.03, "rev-vdW-DF2": -2.03, "RPBE": -1.49, "ωB97M-V on a cluster": -2.09}, "agreement": "The slab's 3 methods with dispersion agree on the sign, and span 0.21 eV, or 9% of r²SCAN+rVV10's value. RPBE, without dispersion, has the same sign as r²SCAN+rVV10.", "zero_point_term_to_add_eV": {"r²SCAN+rVV10": 0.13}}, {"quantity": "desorption energy of what leaves", "definition": "The energy of the products apart less that of the path's end. It includes the surface's relaxation afterwards, and no barrier to it was searched for. In r²SCAN+rVV10 its surface after the step lies 0.68 eV above the lowest product found, so a better way to the gas may need up to that much less.", "eV": {"r²SCAN+rVV10": 0.58, "CCSD(T) on a cluster": 0.49, "HSE06-D3(BJ)": 0.52, "rev-vdW-DF2": 0.5, "RPBE": -0.19, "ωB97M-V on a cluster": 0.51}, "agreement": "The slab's 3 methods with dispersion agree on the sign, and span 0.08 eV, or 14% of r²SCAN+rVV10's value. RPBE, without dispersion, has the opposite sign to r²SCAN+rVV10.", "zero_point_term_to_add_eV": {"r²SCAN+rVV10": -0.1}}], "rate_constants": {"about": "log₁₀ of rates in s⁻¹ over one saddle at one site, by harmonic transition-state theory. Each takes its method's energies, and r²SCAN+rVV10's quantum vibrations of the atoms that the zero-point terms cover, with those under 50 cm⁻¹ raised to that. The spread is that of the methods with dispersion. It isn't the whole error, since tunnelling, other paths, anharmonic motion and the other atoms' entropy are left out. None is given where a barrier is too low for the theory, or from a molecule that the method binds by under 3kT. They haven't been checked against measurements, and aren't rates of growth or etching.", "tables": [{"of": "From the path's start over the saddle. The molecule can desorb instead, so this doesn't rank gases by how readily they react.", "rates": [{"celsius": 25, "log10_per_second": {"r²SCAN+rVV10": -19.8, "CCSD(T) on a cluster": -26.7, "HSE06-D3(BJ)": -23.3, "rev-vdW-DF2": -19.1, "RPBE": -24.4, "ωB97M-V on a cluster": -23.6}, "spread_in_decades": 7.6}, {"celsius": 250, "log10_per_second": {"r²SCAN+rVV10": -6.3, "CCSD(T) on a cluster": -10.3, "HSE06-D3(BJ)": -8.3, "rev-vdW-DF2": -6.0, "RPBE": -8.9, "ωB97M-V on a cluster": -8.5}, "spread_in_decades": 4.3}, {"celsius": 600, "log10_per_second": {"r²SCAN+rVV10": 0.8, "CCSD(T) on a cluster": -1.6, "HSE06-D3(BJ)": -0.4, "rev-vdW-DF2": 1.0, "RPBE": -0.8, "ωB97M-V on a cluster": -0.5}, "spread_in_decades": 2.6}]}, {"of": "Backwards from the path's end over the saddle. The molecule can desorb instead, so this doesn't rank gases by how readily they react.", "rates": [{"celsius": 25, "log10_per_second": {"r²SCAN+rVV10": -43.1, "CCSD(T) on a cluster": -51.4, "HSE06-D3(BJ)": -45.0, "rev-vdW-DF2": -40.3, "RPBE": null, "ωB97M-V on a cluster": -46.8}, "spread_in_decades": 11.1}, {"celsius": 250, "log10_per_second": {"r²SCAN+rVV10": -20.6, "CCSD(T) on a cluster": -25.3, "HSE06-D3(BJ)": -21.7, "rev-vdW-DF2": -19.0, "RPBE": null, "ωB97M-V on a cluster": -22.7}, "spread_in_decades": 6.3}, {"celsius": 600, "log10_per_second": {"r²SCAN+rVV10": -8.7, "CCSD(T) on a cluster": -11.5, "HSE06-D3(BJ)": -9.3, "rev-vdW-DF2": -7.7, "RPBE": null, "ωB97M-V on a cluster": -9.9}, "spread_in_decades": 3.8}]}]}, "states": {"about": "All of these are r²SCAN+rVV10's, unless a key names another method. An atom's number is its place in the cell, and a bonded neighbour is any atom within about 1.3 times the sum of the covalent radii, which at a saddle can be a mere contact. Energies count from the surface before the step, with any arriving gas far away. An imaginary wavenumber is from DFT's curvature along a direction that the optimiser's model gave, so its size is roughly a lower limit. Stiff vibrations are the harmonic ones above 1300 cm⁻¹, of the atoms around the reacting bonds alone. A slab's gap and edges are those of the whole thin slab at its k-points, surface states and underside included, so they aren't the material's own. Where a molecule has no bound empty level, its LUMO is a state of its box. The dipole is the whole cell's, and is positive where its positive end is on top. Bader's charges are from VASP's smooth valence density, in basins that critic2 found, and in tests lay up to 0.23 e from those of our DFT code (about 6% of Si's, and 10% of H's). ", "in_order": [{"state": "the surface before the step", "is": "a minimum", "lengths_Å": {"Si72–C110": 1.85}, "bonded_neighbours_Å": {"Si72": "O60 1.64, O70 1.65, C98 1.84, C110 1.85", "C110": "H111 1.09, H112 1.09, H113 1.09, Si72 1.85"}, "bader_charges_e": {"Si72": 3.02, "C110": -0.78}, "gap_eV": {"r²SCAN+rVV10": 6.14, "HSE06-D3(BJ)": 6.96}, "band_edges_from_the_vacuum_eV": {"r²SCAN+rVV10": {"highest_filled": -7.25, "lowest_empty": -1.11}, "HSE06-D3(BJ)": {"highest_filled": -7.94, "lowest_empty": -0.98}}, "dipole_e_Å": 0.11}, {"state": "the first arriving gas", "is": "a molecule of HF", "lengths_Å": {"F114–H115": 0.92}, "stiff_vibrations_per_cm": [4055], "bonded_neighbours_Å": {"F114": "H115 0.92", "H115": "F114 0.92"}, "bader_charges_e": {"F114": -0.77, "H115": 0.77}, "homo_lumo_gap_eV": {"r²SCAN+rVV10": 9.72, "HSE06-D3(BJ)": 10.73}}, {"state": "the second arriving gas", "is": "a molecule of HF", "lengths_Å": {"F116–H117": 0.92}, "stiff_vibrations_per_cm": [4055], "bonded_neighbours_Å": {"F116": "H117 0.92", "H117": "F116 0.92"}, "bader_charges_e": {"F116": -0.77, "H117": 0.77}, "homo_lumo_gap_eV": {"r²SCAN+rVV10": 9.72, "HSE06-D3(BJ)": 10.73}}, {"state": "the path's start", "is": "a minimum", "energy_eV": -0.95, "lengths_Å": {"Si72–F114": 3.64, "F116–H115": 1.63, "C110–H117": 2.97, "F114–H115": 0.94, "F116–H117": 0.97, "Si72–C110": 1.84}, "bonded_neighbours_Å": {"Si72": "O60 1.64, O70 1.69, C98 1.84, C110 1.84", "C110": "H112 1.09, H111 1.09, H113 1.09, Si72 1.84", "F114": "H115 0.94", "H115": "F114 0.94", "F116": "H117 0.97", "H117": "F116 0.97"}, "bader_charges_e": {"Si72": 3.01, "C110": -0.73, "F114": -0.82, "H115": 0.79, "F116": -0.8, "H117": 0.77, "sum over the atoms from the gas": -0.06}, "gap_eV": {"r²SCAN+rVV10": 6.32, "HSE06-D3(BJ)": 7.2}, "dipole_e_Å": -0.34}, {"state": "the saddle", "is": "a saddle", "energy_eV": 1.02, "lengths_Å": {"Si72–F114": 2.36, "F116–H115": 1.15, "C110–H117": 1.23, "F114–H115": 1.13, "F116–H117": 1.43, "Si72–C110": 2.08}, "angles_deg": {"H115–F114–Si72": 93, "C110–Si72–F114": 76, "F114–H115–F116": 159, "H117–F116–H115": 79, "F116–H117–C110": 155, "Si72–C110–H117": 71}, "imaginary_wavenumber_per_cm": 700, "bonded_neighbours_Å": {"Si72": "O70 1.62, O60 1.64, C98 1.83, C110 2.08", "C110": "H113 1.09, H112 1.09, H111 1.10, H117 1.23, Si72 2.08", "F114": "H115 1.13", "H115": "F114 1.13, F116 1.15", "F116": "H115 1.15", "H117": "C110 1.23"}, "bader_charges_e": {"Si72": 3.01, "C110": -0.66, "F114": -0.81, "H115": 0.73, "F116": -0.75, "H117": 0.39}, "gap_eV": {"r²SCAN+rVV10": 6.43, "HSE06-D3(BJ)": 7.38}, "dipole_e_Å": -0.36}, {"state": "the path's end", "is": "a minimum", "energy_eV": -2.24, "lengths_Å": {"Si72–F114": 1.61, "F116–H115": 0.93, "C110–H117": 1.09, "F114–H115": 1.83, "F116–H117": 2.85, "Si72–C110": 4.5}, "bonded_neighbours_Å": {"Si72": "F114 1.61, O60 1.61, O70 1.62, C98 1.82", "C110": "H117 1.09, H111 1.09, H113 1.09, H112 1.09", "F114": "Si72 1.61", "H115": "F116 0.93", "F116": "H115 0.93", "H117": "C110 1.09"}, "bader_charges_e": {"Si72": 3.14, "C110": 0.05, "F114": -0.86, "H115": 0.81, "F116": -0.83, "H117": -0.02}, "gap_eV": {"r²SCAN+rVV10": 6.46, "HSE06-D3(BJ)": 7.44}, "dipole_e_Å": -0.03}, {"state": "the surface after the step", "is": "a minimum", "lengths_Å": {"Si72–F114": 1.59}, "stiff_vibrations_per_cm": [1435, 1482, 3077, 3149, 3271], "bonded_neighbours_Å": {"Si72": "F114 1.59, O60 1.62, O70 1.63, C98 1.83", "F114": "Si72 1.59"}, "bader_charges_e": {"Si72": 3.15, "F114": -0.85}, "gap_eV": {"r²SCAN+rVV10": 6.47, "HSE06-D3(BJ)": 7.45}, "band_edges_from_the_vacuum_eV": {"r²SCAN+rVV10": {"highest_filled": -7.75, "lowest_empty": -1.28}, "HSE06-D3(BJ)": {"highest_filled": -8.58, "lowest_empty": -1.13}}, "dipole_e_Å": -0.04}, {"state": "the first leaving gas", "is": "a molecule of CH₄", "lengths_Å": {"C110–H117": 1.09}, "bonded_neighbours_Å": {"C110": "H117 1.09, H111 1.09, H113 1.09, H112 1.09", "H117": "C110 1.09"}, "bader_charges_e": {"C110": 0.04, "H117": -0.04}, "homo_lumo_gap_eV": {"r²SCAN+rVV10": 9.68, "HSE06-D3(BJ)": 10.15}}, {"state": "the second leaving gas", "is": "a molecule of HF", "lengths_Å": {"F116–H115": 0.92}, "stiff_vibrations_per_cm": [4050], "bonded_neighbours_Å": {"H115": "F116 0.92", "F116": "H115 0.92"}, "bader_charges_e": {"H115": 0.77, "F116": -0.77}, "homo_lumo_gap_eV": {"r²SCAN+rVV10": 9.72, "HSE06-D3(BJ)": 10.73}}]}, "structures": {"about": "Positions in Å of the reacting groups and the atoms that hold them, with the vacuum along +z. The minima and saddles are r²SCAN+rVV10's. The slab is periodic in its plane, so two bonded atoms may be printed a cell apart.", "the path's start": "O60 8.10 6.00 13.07; O70 9.74 6.95 15.03; Si72 8.57 5.81 14.62; C98 9.51 4.24 14.75; C110 7.10 6.09 15.70; H111 6.28 5.44 15.38; H112 7.31 5.88 16.75; H113 6.76 7.12 15.62; F114 9.35 5.99 18.17; H115 9.27 6.90 17.92; F116 9.19 8.30 17.09; H117 9.38 7.92 16.22", "the saddle": "O60 8.07 6.01 13.09; O70 9.71 7.01 14.91; Si72 8.63 5.84 14.63; C98 9.46 4.22 14.68; C110 6.67 6.04 15.32; H111 6.78 4.99 14.98; H112 6.18 5.89 16.29; H113 6.05 6.56 14.60; F114 8.80 5.60 16.97; H115 8.41 6.65 17.17; F116 7.84 7.63 17.00; H117 7.38 6.86 15.89", "the path's end": "O60 8.05 6.02 13.07; O70 9.75 6.98 14.98; Si72 8.65 5.86 14.56; C98 9.45 4.23 14.77; C110 4.39 4.41 14.36; H111 5.29 4.43 14.98; H112 4.05 3.38 14.25; H113 4.63 4.82 13.38; F114 7.40 6.09 15.55; H115 5.79 6.90 15.26; F116 5.06 7.47 15.15; H117 3.62 5.02 14.82"}, "run_times": ["search for the step's paths with the learned potential PET-MAD and D3(BJ) (117 atoms): 4,864 s on 16 vCPUs (AMD EPYC).", "starts for a second search with the learned potential PET-MAD and D3(BJ) (117 atoms): 542 s on 8 vCPUs (AMD EPYC).", "searches for saddles and their ends with a learned potential, and not DFT (117 atoms): 71 s on one shared H100.", "single points on a second search's paths with the learned potential PET-MAD and D3(BJ) (117 atoms): 93 s on 4 vCPUs (AMD EPYC).", "search for the lowest product with the learned potential PET-MAD and D3(BJ), 2 runs (115 to 117 atoms): 344 to 404 s each on 16 vCPUs (AMD EPYC, Intel Xeon).", "first guesses at the step's saddles with the learned potential PET-MAD and D3(BJ) (115 atoms): 445 s on 16 vCPUs (AMD EPYC).", "relaxations with a learned potential, and not DFT (110 atoms): 26 s on one shared H100.", "checks of the proposed structures with the learned potential PET-MAD and D3(BJ) (115 atoms): 46 s on 8 vCPUs (AMD EPYC).", "search for adsorbed complexes with the learned potential PET-MAD and D3(BJ), 2 runs (117 atoms): 639 to 1,156 s each on 16 vCPUs (AMD EPYC, Intel Xeon).", "single points of a molecule or a capped cluster in HSE06-D3(BJ), ωB97M-V, r²SCAN+rVV10, in a triple-zeta basis, in PySCF, 8 runs (2 to 17 atoms): 10 to 168 s each on 8 vCPUs (AMD EPYC, Intel Xeon).", "CCSD(T) of a molecule or a capped cluster in a triple-zeta basis, with MP2 in a quadruple-zeta one, in PySCF, 5 runs (2 to 13 atoms): 9 to 78 s each on 8 vCPUs (AMD EPYC).", "CCSD(T) of a molecule or a capped cluster in a triple-zeta basis, with MP2 in a quadruple-zeta one, in PySCF, 3 runs (17 atoms): 216 to 362 s each on 16 vCPUs (AMD EPYC, Intel Xeon)."]}